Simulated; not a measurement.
{"material": "amorphous Hf₀.₉Al₀.₁O₁.₉₅ on InAlAs₂", "family": "amorphous insulators on silicon, germanium and other cubic channels", "design": {"channel": "InAlAs2", "host": "Hf", "guest": "Al", "share": 0.1, "nitrogen": 0}, "what": "one periodic stack of amorphous Hf₀.₉Al₀.₁O₁.₉₅ and InAlAs₂(001), with two interfaces", "formula": "Al28Hf40In24As40O98", "method": "A stack is periodic, with two abrupt interfaces on InAlAs₂(001), and has no native oxide, interlayer, hydrogen or fixed charge. Both of the channel's faces end in Al and In. The insulator has just enough extra anions to take the electrons of the faces' cut bonds. The channel is an unstrained, ordered cell of eight atoms, and not a random alloy. The insulator was melted and quenched between the faces by the learned potential PET-MAD, with every mass set to 25 u, under restraints that keep the channel whole, its back bonds free of anions, the anions apart and the film unpolarised. Then r²SCAN relaxed it for up to about eight steps at one k-point, with the channel's inner planes held, and lined up the two sides by the potentials at their atoms. The insulator's edges are medians over 6 cells of the glass alone, which PET-MAD quenched and r²SCAN relaxed. They are from PBE0 with 1/ε∞ of exact exchange, in one snapshot of PET-MAD's zero-point and 300 K vibrations. The channel's edges are HSE06's at r²SCAN's lattice, with the valence edge raised as spin–orbit coupling raises r²SCAN's. The code is our DFT code, but for the channel's lattice and spin–orbit shift and the glass's ε∞, which are VASP's.", "check_against_measurements": {"summary": "This method failed its check, against internal photoemission from one group on 12 channels and photoemission from seven groups on silicon. Between channels, a change in the insulator's conduction edge over the channel's valence edge was 0.68 eV off (root mean square), where 0.5 was allowed and predicting no change gives 0.70. A change of insulator was 0.69 eV off for electrons, against 0.64, and 0.87 for holes, against 0.92. Without silica, both were about twice as far off as predicting no change. Against internal photoemission, the conduction edges of insulators other than silica lay 0.5 eV too low on silicon, on average, and 0.5 eV too high on germanium. Barriers for holes were 0.7 eV too high on average, and Al₂O₃'s and HfO₂'s on silicon 0.9 to 2.3 eV too high. Nine of the alloy channels weren't compared, SiGe among them. The channel's gap, which the barrier for electrons subtracts, is unchecked, as are the density, the permittivity and the bonds.", "properties": {}}, "caveats": ["The potential feels no long-range field, and it sets where the ions near the interface end up, and so the interface's dipole. Melting eight pairs again in r²SCAN moved their mean barriers by up to 0.7 eV, and the standard errors leave that out.", "A stack has a gap if r²SCAN gives it over 0.3 eV at its one k-point. The others are averaged in, and the mean is unsound if they are the majority.", "By our own rule, a cell is partly crystallised if its cations' strongest Bragg peak is over half a perfect crystal's. Glassy ones have 0.15 to 0.4 of it, and some lie between.", "The hybrid's gaps of these glasses can miss those of real films by about 2 eV either way. Silica's is 9.9 eV against a measured 8.9 (Afanas'ev and Stesmans, 2000)."], "this_stack": {"electron_barrier_ev": 1.823, "hole_barrier_ev": 2.882, "r2scan_gap_at_one_k_point_ev": 1.654}, "mean_of_all_stacks": {"electron_barrier_ev": 1.857, "hole_barrier_ev": 2.849, "percent_with_a_gap": 100.0}, "partly_crystallised": false, "strongest_bragg_peak_of_the_cations": 0.261, "mean_atom_of_the_channel_faces": {"bonds_to_insulator_anions": 2.125, "bonds_to_insulator_cations": 0.188, "bonds_along_the_face": 0.0, "share_with_under_four_bonds": 0.062}, "largest_force_left_ev_angstrom": 0.143, "quench_ps": 13.8, "structure_from_learned_potential": {"lattice_angstrom": [[11.771, 0.0, 0.0], [0.0, 11.771, 0.0], [0.0, 0.0, 31.281]], "sites_fractional": [["Al", 0.9722, 0.0338, 0.4801], ["In", 0.2126, 0.2133, 0.4553], ["Al", 0.0254, 0.5322, 0.4736], ["In", 0.2271, 0.7425, 0.4705], ["Al", 0.5299, 0.0082, 0.4779], ["In", 0.7125, 0.2209, 0.4655], ["Al", 0.5182, 0.5059, 0.4645], ["In", 0.7318, 0.7071, 0.4643], ["As", 0.1129, 0.3852, 0.422], ["As", 0.3937, 0.1147, 0.4264], ["As", 0.1066, 0.8893, 0.4273], ["As", 0.3879, 0.6358, 0.4248], ["As", 0.6028, 0.364, 0.418], ["As", 0.8788, 0.1322, 0.4183], ["As", 0.6167, 0.8699, 0.4263], ["As", 0.8987, 0.6243, 0.4197], ["Al", 0.9993, 0.2542, 0.3745], ["In", 0.2481, 0.991, 0.3771], ["Al", 0.0071, 0.7588, 0.3766], ["In", 0.2573, 0.5062, 0.3765], ["Al", 0.4902, 0.2425, 0.374], ["In", 0.7481, 0.9951, 0.3759], ["Al", 0.4993, 0.7529, 0.3763], ["In", 0.7511, 0.4958, 0.3767], ["As", 0.1142, 0.125, 0.3293], ["As", 0.3858, 0.375, 0.3293], ["As", 0.1142, 0.625, 0.3293], ["As", 0.3858, 0.875, 0.3293], ["As", 0.6142, 0.125, 0.3293], ["As", 0.8858, 0.375, 0.3293], ["As", 0.6142, 0.625, 0.3293], ["As", 0.8858, 0.875, 0.3293], ["Al", 0.0, 0.0, 0.2822], ["In", 0.25, 0.25, 0.2822], ["Al", 0.0, 0.5, 0.2822], ["In", 0.25, 0.75, 0.2822], ["Al", 0.5, 0.0, 0.2822], ["In", 0.75, 0.25, 0.2822], ["Al", 0.5, 0.5, 0.2822], ["In", 0.75, 0.75, 0.2822], ["As", 0.1142, 0.375, 0.2352], ["As", 0.3858, 0.125, 0.2352], ["As", 0.1142, 0.875, 0.2352], ["As", 0.3858, 0.625, 0.2352], ["As", 0.6142, 0.375, 0.2352], ["As", 0.8858, 0.125, 0.2352], ["As", 0.6142, 0.875, 0.2352], ["As", 0.8858, 0.625, 0.2352], ["Al", 0.0, 0.25, 0.1881], ["In", 0.25, 0.0, 0.1881], ["Al", 0.0, 0.75, 0.1881], ["In", 0.25, 0.5, 0.1881], ["Al", 0.5, 0.25, 0.1881], ["In", 0.75, 0.0, 0.1881], ["Al", 0.5, 0.75, 0.1881], ["In", 0.75, 0.5, 0.1881], ["As", 0.1142, 0.125, 0.1411], ["As", 0.3858, 0.375, 0.1411], ["As", 0.1142, 0.625, 0.1411], ["As", 0.3858, 0.875, 0.1411], ["As", 0.6142, 0.125, 0.1411], ["As", 0.8858, 0.375, 0.1411], ["As", 0.6142, 0.625, 0.1411], ["As", 0.8858, 0.875, 0.1411], ["Al", 0.9951, 0.0019, 0.0946], ["In", 0.2511, 0.2544, 0.0922], ["Al", 0.9933, 0.5026, 0.0937], ["In", 0.254, 0.7519, 0.0932], ["Al", 0.4926, 0.0057, 0.093], ["In", 0.7513, 0.2527, 0.0901], ["Al", 0.4971, 0.5009, 0.0915], ["In", 0.7457, 0.7549, 0.0918], ["As", 0.1063, 0.3786, 0.0461], ["As", 0.3921, 0.1377, 0.0426], ["As", 0.119, 0.8856, 0.05], ["As", 0.3854, 0.6307, 0.0413], ["As", 0.6205, 0.3916, 0.0422], ["As", 0.8827, 0.1147, 0.0437], ["As", 0.6017, 0.8808, 0.0452], ["As", 0.8845, 0.6296, 0.0451], ["Al", 0.0138, 0.2316, 0.9982], ["In", 0.2241, 0.0346, 0.003], ["Al", 0.0009, 0.7668, 0.0027], ["In", 0.2082, 0.5394, 0.003], ["Al", 0.5312, 0.2532, 0.9941], ["In", 0.7171, 0.0175, 0.9956], ["Al", 0.5141, 0.7492, 0.9923], ["In", 0.7375, 0.5403, 0.9912], ["O", 0.2534, 0.008, 0.9368], ["Hf", 0.3359, 0.0494, 0.8195], ["Hf", 0.9935, 0.1356, 0.6293], ["O", 0.8652, 0.9351, 0.7423], ["O", 0.0413, 0.0777, 0.7369], ["Hf", 0.4096, 0.4181, 0.9052], ["Al", 0.1512, 0.6613, 0.9229], ["Al", 0.4811, 0.2912, 0.8165], ["O", 0.9186, 0.7323, 0.6932], ["O", 0.8745, 0.1269, 0.6746], ["O", 0.664, 0.9853, 0.8113], ["O", 0.2492, 0.4448, 0.683], ["O", 0.022, 0.8938, 0.8981], ["O", 0.9446, 0.899, 0.5015], ["O", 0.8546, 0.6813, 0.9286], ["Hf", 0.9458, 0.2691, 0.5173], ["O", 0.0466, 0.3759, 0.8228], ["Hf", 0.774, 0.7939, 0.7142], ["Hf", 0.3677, 0.59, 0.807], ["O", 0.7241, 0.7923, 0.7795], ["O", 0.452, 0.9418, 0.8494], ["O", 0.4596, 0.4247, 0.7893], ["Hf", 0.8906, 0.803, 0.5473], ["O", 0.5283, 0.3613, 0.8627], ["Hf", 0.7656, 0.4907, 0.5361], ["Hf", 0.1625, 0.6513, 0.5727], ["O", 0.2585, 0.3245, 0.9056], ["O", 0.716, 0.8944, 0.6674], ["O", 0.835, 0.2603, 0.7956], ["Hf", 0.2022, 0.1601, 0.9066], ["O", 0.6118, 0.1298, 0.8796], ["O", 0.2304, 0.995, 0.7687], ["Hf", 0.0701, 0.6689, 0.6927], ["O", 0.4607, 0.2532, 0.7148], ["O", 0.4561, 0.7084, 0.6706], ["Hf", 0.8663, 0.8491, 0.919], ["O", 0.2398, 0.7639, 0.9016], ["O", 0.7116, 0.1355, 0.7285], ["O", 0.1225, 0.4894, 0.5738], ["O", 0.4602, 0.9952, 0.7726], ["O", 0.472, 0.5294, 0.9416], ["Hf", 0.8808, 0.1575, 0.7425], ["Hf", 0.1082, 0.8199, 0.8539], ["Hf", 0.538, 0.1324, 0.746], ["O", 0.2377, 0.5065, 0.8475], ["O", 0.0667, 0.6457, 0.8743], ["O", 0.3495, 0.5803, 0.5983], ["O", 0.8651, 0.7681, 0.8537], ["O", 0.456, 0.5679, 0.862], ["O", 0.4884, 0.9966, 0.9283], ["O", 0.4467, 0.5079, 0.7037], ["Hf", 0.1252, 0.4264, 0.8877], ["O", 0.7317, 0.4471, 0.936], ["O", 0.7752, 0.3192, 0.5177], ["O", 0.0516, 0.2662, 0.8972], ["O", 0.5424, 0.6274, 0.7875], ["O", 0.1001, 0.837, 0.7228], ["O", 0.3194, 0.9291, 0.6987], ["O", 0.4318, 0.4746, 0.5076], ["Hf", 0.3519, 0.8988, 0.9046], ["O", 0.3862, 0.7638, 0.7893], ["Hf", 0.864, 0.602, 0.8725], ["O", 0.0572, 0.5389, 0.7393], ["O", 0.7014, 0.6451, 0.6986], ["Hf", 0.3566, 0.378, 0.732], ["O", 0.7097, 0.4774, 0.7695], ["O", 0.5445, 0.0421, 0.6875], ["O", 0.9862, 0.2601, 0.5769], ["O", 0.4372, 0.9456, 0.5122], ["Hf", 0.6195, 0.9514, 0.8875], ["O", 0.1745, 0.6719, 0.6379], ["O", 0.0218, 0.7382, 0.5769], ["O", 0.4606, 0.2808, 0.9439], ["O", 0.8674, 0.1151, 0.512], ["O", 0.241, 0.9281, 0.8516], ["O", 0.893, 0.0761, 0.8053], ["Hf", 0.8322, 0.8958, 0.813], ["Hf", 0.8619, 0.4299, 0.7851], ["O", 0.3664, 0.1395, 0.8801], ["O", 0.1809, 0.7091, 0.7991], ["O", 0.2082, 0.5239, 0.9339], ["Hf", 0.3246, 0.5949, 0.6632], ["O", 0.5156, 0.7092, 0.543], ["O", 0.8589, 0.4816, 0.5873], ["Hf", 0.2597, 0.8238, 0.7495], ["O", 0.9097, 0.2997, 0.9704], ["O", 0.7937, 0.9743, 0.8712], ["O", 0.0713, 0.1538, 0.4906], ["O", 0.1272, 0.1655, 0.9709], ["Hf", 0.9964, 0.2128, 0.8389], ["O", 0.6392, 0.0866, 0.5013], ["O", 0.5877, 0.7937, 0.8638], ["O", 0.4511, 0.7779, 0.9408], ["O", 0.5547, 0.8149, 0.7299], ["O", 0.2684, 0.7636, 0.539], ["O", 0.9369, 0.5733, 0.8092], ["O", 0.9617, 0.4721, 0.903], ["Hf", 0.7336, 0.1418, 0.8335], ["O", 0.2108, 0.2556, 0.7222], ["O", 0.8476, 0.2109, 0.8758], ["O", 0.0405, 0.2972, 0.6519], ["Hf", 0.5539, 0.6376, 0.7212], ["Hf", 0.0023, 0.4259, 0.6079], ["O", 0.0252, 0.5134, 0.6619], ["Hf", 0.5501, 0.8456, 0.7972], ["O", 0.9486, 0.3208, 0.7348], ["Hf", 0.1095, 0.5557, 0.8016], ["O", 0.948, 0.4381, 0.5042], ["O", 0.6823, 0.1106, 0.608], ["Hf", 0.4167, 0.8353, 0.5568], ["O", 0.2607, 0.4946, 0.7691], ["Al", 0.0132, 0.9311, 0.751], ["Hf", 0.7588, 0.0477, 0.5578], ["O", 0.6504, 0.5553, 0.4834], ["Hf", 0.8514, 0.3481, 0.9167], ["O", 0.6277, 0.4858, 0.5709], ["Hf", 0.47, 0.8872, 0.6757], ["O", 0.6143, 0.15, 0.9693], ["O", 0.0122, 0.8807, 0.8036], ["O", 0.1321, 0.0719, 0.6548], ["O", 0.7087, 0.912, 0.9406], ["O", 0.6277, 0.6718, 0.969], ["Hf", 0.6219, 0.4956, 0.8248], ["O", 0.9078, 0.0316, 0.5908], ["O", 0.1018, 0.6826, 0.9752], ["Hf", 0.1997, 0.0869, 0.7124], ["O", 0.1201, 0.6216, 0.4991], ["O", 0.4449, 0.896, 0.6135], ["O", 0.1477, 0.133, 0.8451], ["Al", 0.5002, 0.1458, 0.9183], ["O", 0.2503, 0.6827, 0.7131], ["O", 0.6828, 0.6028, 0.8692], ["Hf", 0.5559, 0.6574, 0.9089], ["O", 0.8199, 0.664, 0.5226], ["O", 0.3814, 0.2031, 0.7923], ["O", 0.7892, 0.4358, 0.8453], ["O", 0.9182, 0.8678, 0.9786], ["Hf", 0.4813, 0.5529, 0.5589], ["Hf", 0.0888, 0.3874, 0.7032], ["O", 0.6059, 0.2221, 0.7982], ["O", 0.7445, 0.885, 0.5573], ["Hf", 0.7092, 0.0584, 0.6666]]}, "structure_after_r2scan": {"lattice_angstrom": [[11.771, 0.0, 0.0], [0.0, 11.771, 0.0], [0.0, 0.0, 31.281]], "sites_fractional": [["Al", 0.9839, 0.0261, 0.4827], ["In", 0.2152, 0.2176, 0.4576], ["Al", 0.0251, 0.5259, 0.4758], ["In", 0.2254, 0.7353, 0.4727], ["Al", 0.5261, 0.0086, 0.4768], ["In", 0.7115, 0.2272, 0.4651], ["Al", 0.5264, 0.51, 0.467], ["In", 0.7301, 0.7257, 0.4815], ["As", 0.112, 0.3844, 0.422], ["As", 0.3937, 0.1197, 0.4267], ["As", 0.1098, 0.8856, 0.4282], ["As", 0.3905, 0.6361, 0.4268], ["As", 0.6072, 0.3713, 0.418], ["As", 0.8816, 0.1301, 0.4219], ["As", 0.6182, 0.8673, 0.4287], ["As", 0.8923, 0.6373, 0.4279], ["Al", 0.9975, 0.252, 0.3752], ["In", 0.2493, 0.9925, 0.3776], ["Al", 0.0038, 0.7558, 0.3782], ["In", 0.259, 0.5071, 0.3772], ["Al", 0.4938, 0.2466, 0.3744], ["In", 0.7485, 0.9947, 0.3774], ["Al", 0.5009, 0.7533, 0.3771], ["In", 0.76, 0.5063, 0.3789], ["As", 0.1142, 0.125, 0.3293], ["As", 0.3858, 0.375, 0.3293], ["As", 0.1142, 0.625, 0.3293], ["As", 0.3858, 0.875, 0.3293], ["As", 0.6142, 0.125, 0.3293], ["As", 0.8858, 0.375, 0.3293], ["As", 0.6142, 0.625, 0.3293], ["As", 0.8858, 0.875, 0.3293], ["Al", 0.0, 0.0, 0.2822], ["In", 0.25, 0.25, 0.2822], ["Al", 0.0, 0.5, 0.2822], ["In", 0.25, 0.75, 0.2822], ["Al", 0.5, 0.0, 0.2822], ["In", 0.75, 0.25, 0.2822], ["Al", 0.5, 0.5, 0.2822], ["In", 0.75, 0.75, 0.2822], ["As", 0.1142, 0.375, 0.2352], ["As", 0.3858, 0.125, 0.2352], ["As", 0.1142, 0.875, 0.2352], ["As", 0.3858, 0.625, 0.2352], ["As", 0.6142, 0.375, 0.2352], ["As", 0.8858, 0.125, 0.2352], ["As", 0.6142, 0.875, 0.2352], ["As", 0.8858, 0.625, 0.2352], ["Al", 0.0, 0.25, 0.1881], ["In", 0.25, 0.0, 0.1881], ["Al", 0.0, 0.75, 0.1881], ["In", 0.25, 0.5, 0.1881], ["Al", 0.5, 0.25, 0.1881], ["In", 0.75, 0.0, 0.1881], ["Al", 0.5, 0.75, 0.1881], ["In", 0.75, 0.5, 0.1881], ["As", 0.1142, 0.125, 0.1411], ["As", 0.3858, 0.375, 0.1411], ["As", 0.1142, 0.625, 0.1411], ["As", 0.3858, 0.875, 0.1411], ["As", 0.6142, 0.125, 0.1411], ["As", 0.8858, 0.375, 0.1411], ["As", 0.6142, 0.625, 0.1411], ["As", 0.8858, 0.875, 0.1411], ["Al", 0.9959, 0.0001, 0.0955], ["In", 0.2522, 0.2525, 0.0935], ["Al", 0.9957, 0.499, 0.0945], ["In", 0.2572, 0.7471, 0.0943], ["Al", 0.495, 0.0022, 0.0936], ["In", 0.7501, 0.2534, 0.0897], ["Al", 0.5027, 0.4949, 0.0909], ["In", 0.7465, 0.7522, 0.0928], ["As", 0.1051, 0.3709, 0.0475], ["As", 0.393, 0.1343, 0.0447], ["As", 0.12, 0.8811, 0.0524], ["As", 0.3852, 0.6236, 0.0425], ["As", 0.6281, 0.3913, 0.0399], ["As", 0.8798, 0.1082, 0.0451], ["As", 0.5985, 0.8699, 0.0462], ["As", 0.8867, 0.6267, 0.0475], ["Al", 0.0132, 0.2228, 0.0007], ["In", 0.2262, 0.0282, 0.0066], ["Al", 0.0036, 0.7621, 0.0061], ["In", 0.2092, 0.5298, 0.0055], ["Al", 0.5356, 0.2416, 0.9972], ["In", 0.7198, 0.0016, 0.9977], ["Al", 0.5121, 0.737, 0.993], ["In", 0.7576, 0.5467, 0.9862], ["O", 0.2455, 0.9894, 0.9412], ["Hf", 0.3298, 0.0305, 0.8221], ["Hf", 0.9889, 0.1057, 0.6284], ["O", 0.8641, 0.9079, 0.7443], ["O", 0.0383, 0.0513, 0.7397], ["Hf", 0.4131, 0.3912, 0.9071], ["Al", 0.1429, 0.6468, 0.9263], ["Al", 0.4804, 0.2684, 0.8174], ["O", 0.9204, 0.7048, 0.694], ["O", 0.8749, 0.097, 0.6749], ["O", 0.6581, 0.9607, 0.8139], ["O", 0.2474, 0.4207, 0.6851], ["O", 0.0138, 0.8735, 0.8996], ["O", 0.9743, 0.8936, 0.5083], ["O", 0.8461, 0.6574, 0.9331], ["Hf", 0.9438, 0.26, 0.518], ["O", 0.0398, 0.3544, 0.8244], ["Hf", 0.778, 0.7678, 0.7148], ["Hf", 0.3643, 0.5644, 0.8091], ["O", 0.7172, 0.7705, 0.7795], ["O", 0.4473, 0.9235, 0.8525], ["O", 0.4586, 0.4024, 0.7912], ["Hf", 0.9088, 0.819, 0.5568], ["O", 0.5318, 0.3376, 0.8636], ["Hf", 0.7744, 0.4918, 0.54], ["Hf", 0.1671, 0.6315, 0.5729], ["O", 0.2577, 0.3085, 0.9079], ["O", 0.7198, 0.8667, 0.6682], ["O", 0.8323, 0.2356, 0.7979], ["Hf", 0.2, 0.1428, 0.9096], ["O", 0.6097, 0.1072, 0.8831], ["O", 0.2257, 0.9697, 0.7716], ["Hf", 0.0723, 0.6414, 0.694], ["O", 0.4566, 0.2261, 0.7204], ["O", 0.4544, 0.6861, 0.6705], ["Hf", 0.8595, 0.8283, 0.921], ["O", 0.235, 0.7461, 0.9047], ["O", 0.7122, 0.1093, 0.7286], ["O", 0.1232, 0.4699, 0.5766], ["O", 0.4549, 0.977, 0.7753], ["O", 0.4643, 0.5074, 0.9436], ["Hf", 0.8787, 0.1321, 0.7443], ["Hf", 0.1055, 0.8009, 0.8566], ["Hf", 0.5413, 0.104, 0.7466], ["O", 0.2286, 0.4915, 0.8496], ["O", 0.0569, 0.6339, 0.8789], ["O", 0.3533, 0.5611, 0.5993], ["O", 0.8503, 0.745, 0.8573], ["O", 0.4512, 0.5414, 0.8636], ["O", 0.4861, 0.9748, 0.9326], ["O", 0.4442, 0.485, 0.7062], ["Hf", 0.1231, 0.4091, 0.8907], ["O", 0.7357, 0.4342, 0.9364], ["O", 0.7762, 0.3119, 0.5196], ["O", 0.0485, 0.2481, 0.8993], ["O", 0.5375, 0.6053, 0.7888], ["O", 0.0973, 0.8097, 0.7265], ["O", 0.3124, 0.9098, 0.7007], ["O", 0.4403, 0.4724, 0.5095], ["Hf", 0.3451, 0.8836, 0.9078], ["O", 0.3782, 0.741, 0.7953], ["Hf", 0.8571, 0.5789, 0.8752], ["O", 0.0551, 0.5133, 0.7411], ["O", 0.6968, 0.6238, 0.7015], ["Hf", 0.3528, 0.3556, 0.7341], ["O", 0.7093, 0.4522, 0.7721], ["O", 0.5458, 0.0137, 0.6884], ["O", 0.9807, 0.2356, 0.5782], ["O", 0.4411, 0.9471, 0.5145], ["Hf", 0.6128, 0.9293, 0.8897], ["O", 0.1758, 0.6455, 0.64], ["O", 0.0341, 0.7273, 0.5797], ["O", 0.4622, 0.2612, 0.9468], ["O", 0.8734, 0.0998, 0.5155], ["O", 0.235, 0.9125, 0.8559], ["O", 0.8865, 0.0507, 0.807], ["Hf", 0.825, 0.8711, 0.8147], ["Hf", 0.8614, 0.405, 0.7878], ["O", 0.3627, 0.1153, 0.8864], ["O", 0.1716, 0.6891, 0.8011], ["O", 0.1939, 0.5076, 0.9375], ["Hf", 0.3244, 0.5704, 0.6637], ["O", 0.5212, 0.7077, 0.5453], ["O", 0.8616, 0.4591, 0.5914], ["Hf", 0.2565, 0.798, 0.7527], ["O", 0.908, 0.2877, 0.9727], ["O", 0.788, 0.953, 0.8729], ["O", 0.0754, 0.1507, 0.4927], ["O", 0.1282, 0.1571, 0.9742], ["Hf", 0.9943, 0.1917, 0.8414], ["O", 0.6361, 0.0891, 0.5011], ["O", 0.5811, 0.771, 0.8655], ["O", 0.445, 0.7591, 0.942], ["O", 0.5352, 0.7926, 0.7329], ["O", 0.2722, 0.7521, 0.5411], ["O", 0.9329, 0.552, 0.8124], ["O", 0.9593, 0.4533, 0.9049], ["Hf", 0.7315, 0.1178, 0.8365], ["O", 0.2081, 0.2287, 0.7235], ["O", 0.8459, 0.1872, 0.8784], ["O", 0.0367, 0.2673, 0.6539], ["Hf", 0.5479, 0.6183, 0.7225], ["Hf", 0.0043, 0.3996, 0.6095], ["O", 0.0263, 0.4857, 0.664], ["Hf", 0.5429, 0.8233, 0.7997], ["O", 0.9467, 0.2948, 0.7371], ["Hf", 0.1039, 0.5344, 0.8028], ["O", 0.9508, 0.4314, 0.5077], ["O", 0.6868, 0.082, 0.6077], ["Hf", 0.417, 0.8304, 0.5564], ["O", 0.2576, 0.4678, 0.7718], ["Al", 0.0112, 0.9052, 0.7542], ["Hf", 0.7463, 0.0363, 0.5515], ["O", 0.655, 0.56, 0.4894], ["Hf", 0.8502, 0.3282, 0.918], ["O", 0.6353, 0.4845, 0.5747], ["Hf", 0.4602, 0.8648, 0.6768], ["O", 0.6129, 0.1326, 0.9728], ["O", 0.0045, 0.856, 0.8069], ["O", 0.124, 0.0459, 0.6564], ["O", 0.7048, 0.8934, 0.943], ["O", 0.6222, 0.6571, 0.9692], ["Hf", 0.6193, 0.4734, 0.826], ["O", 0.9063, 0.9817, 0.5913], ["O", 0.1022, 0.6739, 0.9795], ["Hf", 0.1953, 0.0599, 0.714], ["O", 0.1265, 0.6079, 0.5023], ["O", 0.4381, 0.8812, 0.615], ["O", 0.1457, 0.1141, 0.848], ["Al", 0.5011, 0.1235, 0.9232], ["O", 0.253, 0.6587, 0.7154], ["O", 0.6758, 0.5791, 0.8715], ["Hf", 0.5463, 0.6358, 0.9103], ["O", 0.8287, 0.6651, 0.5347], ["O", 0.3672, 0.1882, 0.8001], ["O", 0.7879, 0.413, 0.8479], ["O", 0.9125, 0.8527, 0.9803], ["Hf", 0.49, 0.5494, 0.5605], ["Hf", 0.0858, 0.3591, 0.7043], ["O", 0.6014, 0.1931, 0.7997], ["O", 0.7408, 0.8764, 0.5414], ["Hf", 0.7103, 0.0304, 0.6663]]}, "definitions": "The barrier for holes is the channel's valence edge less the insulator's, and that for electrons is the insulator's conduction edge less the channel's. By our own rule, the glass's valence edge passes over one filled level for every 20 anions, which in oxides usually puts it 0.2 to 0.7 eV under the highest, and with nitrogen can put it further. Its conduction edge passes over up to as many empty levels that are spread over fewer than ten atoms.", "run_times": ["r²SCAN and HSE06 on the channel's crystal in our DFT code (8 atoms): 322 s on 16 vCPUs (Intel Xeon).", "melt, quench and vibrations of the glass with PET-MAD, 6 runs (103 atoms): 2,058 to 2,235 s each on 4 vCPUs (AMD EPYC).", "r²SCAN relaxation of the glass in our DFT code, 6 runs (103 atoms): 117 to 565 s each on 16 vCPUs (AMD EPYC, Intel Xeon).", "levels of the glass in our DFT code, once with HSE06 and twice with dielectric-dependent PBE0, 6 runs (103 atoms): 446 to 1,844 s each on 16 vCPUs (AMD EPYC, Intel Xeon).", "melt and quench of the insulator on the channel with PET-MAD, 10 runs (230 atoms): 615 to 1,079 s each on 16 vCPUs (AMD EPYC, Intel Xeon).", "r²SCAN relaxation of the stack in our DFT code, 10 runs (230 atoms): 261 to 886 s each on 16 vCPUs (AMD EPYC, Intel Xeon)."]}